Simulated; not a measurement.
{"film": "amorphous InGaZnO₄ of low density (5.24 g/cm³)", "defect": "one added H", "method": "Plane-wave PAW DFT in VASP 6.6.1, with the potentials In_d, Ga_d_GW, Zn, O and H, at 450 eV, in a periodic amorphous cell of about 72 metal atoms, made self-consistent at the one k-point (¼, ¼, ¼). Each run begins with a rough one in PBEsol, which in a charged cell gives a BRMIX warning, as it starts from neutral atoms. Every run is a single point at a structure that r²SCAN relaxed in our DFT code, in a cell that a learned potential had quenched. A defect's structure is a minimum from a search about one site. It needn't be the lowest there, nor its charge the stable one. The cell has one defect for about 100 O, and a uniform background cancels any charge. Its O are matched to the perfect film's by the least movement, which also names any vacant site, and a distance from the defect is from the nearest of that site and its H. r²SCAN and LAK are meta-GGAs, and HSE06 is a screened hybrid. A quadrupole coupling, as NMR sees it, is C_Q = eQV_zz/h, where V_zz is the largest principal value in size of the electric field gradient at the nucleus, with the atoms at rest and no spin. η is that tensor's asymmetry, from 0 to 1, and near 1 the sign of C_Q means little. Q is 2.85783 for ²H, −25.58 for ¹⁷O, 772 for ¹¹⁵In, 107 for ⁷¹Ga and 122 for ⁶⁷Zn, in mb (Pyykkö, Mol. Phys. 116, 1328, 2018), the last good to 8%. The cores are frozen, so their polarisation is left out. The atoms described are any H, any hydroxyl's O, the nearest metal to any H on metal and, where electrons are trapped, the nearby metal or pair of metals whose spheres gain most s electrons in r²SCAN. Beside an H, those must also match the metals that hold the electrons in our DFT code. If that leaves no O or no metal, the most changed one is added, which is that within 4 Å whose 1s level the defect moves most, up or down. In, Ga and Zn count as bonded to O within 2.65, 2.35 and 2.5 Å, and to H within 2.45, 2.2 and 2.25, and H to O within 1.3.", "film's_making": "The film is modelled by 8 cubic, periodic and stoichiometric cells of 168 atoms, with no surface and no hydrogen of their own. A learned potential cooled each from a melt, at 10 K/ps from 1,900 to 700 K, in a swollen box that it then released, which left it less dense, with wider voids. r²SCAN relaxed the cells to zero pressure, though a cube keeps a shear stress of about 1 GPa, and aged them: it put a vacancy (neutral, and +2) or a proton at each O, or a hydride beside each metal atom, relaxed, undid that and relaxed again, and kept any form that was over 0.04 eV lower with no O–O or metal–metal bond. A wider search can still find lower ones. A sputtered or ALD film isn't made so, and its structure may differ.", "known_errors": "Against PySCF's r²SCAN with all electrons in 11 small molecules, the gradients at In, Ga and Zn were on average 10 to 12% too small with the usual potentials, and 2 to 4% with semicore ones, which free the next s and p shells. With either they were about 4% too small at O, and 3% too large at H. In four cells of amorphous InGaZnO₄, semicore potentials raised In's by 10%, Ga's by 9% and Zn's by 4%. No value here is corrected for that. In five defects' cells with the usual potentials, a cutoff of 600 eV or four k-points moved an element's in r²SCAN by under 1% on average. No larger cell was tried, and no second code has repeated a film.", "lab_check": "Against seven measured couplings of Zn, Ga and O in crystalline oxides and hydroxides, r²SCAN's median miss was 20%, which misses our bar of 15%, LAK's 20% and HSE06's 18%. r²SCAN's were 20 to 26% too small at three Ga, 43% at the one Zn, and up to 17% too large at three O. With semicore potentials, which we tried afterwards, its median miss was 18%. We found none at In or H, or in a film.", "series": "Quadrupole couplings: added H atoms in amorphous InGaZnO₄ of low density (5.24 g/cm³)", "cell": {"name": "cell 7, site 163", "atoms_with_no_defect": "In24 Ga24 Zn24 O96", "side_Å": 13.43, "film's_density_g/cm³": 5.24}, "charge": "−1", "hydrogen_is": "a hydroxyl", "atoms_within_4_Å_of_the_defect_or_described_below,_by_their_numbers_in_this_cell,_xyz_in_Å": "H 168: 0.00 0.00 0.00; O 125: 0.73 -0.63 -0.06; Zn 61: 1.40 -0.57 -1.91; In 8: 0.05 -2.59 0.54; O 107: -1.12 -0.90 -2.32; O 79: 1.10 0.79 2.40; O 112: -1.11 2.45 0.67; In 21: 2.79 0.53 0.93; O 82: 0.78 1.36 -2.57; O 132: 2.04 2.36 0.17; O 166: -0.52 -1.78 2.53; O 165: -1.96 -2.50 0.02; O 75: -3.13 0.28 0.62; Ga 45: -0.97 0.89 -2.95; Ga 34: -0.27 -0.11 3.23; Ga 35: -2.44 1.63 1.60; In 0: 0.66 2.90 1.60; O 163: 3.21 -0.02 -1.20; O 88: -2.20 1.88 -2.06; Ga 29: -2.49 -1.99 -1.66; Zn 54: 1.44 2.96 -1.61; O 130: -1.95 0.71 3.13; Zn 70: -3.30 -1.57 1.28; Zn 56: -1.52 3.42 -1.04; O 126: 3.51 -1.42 1.21; In 6: 2.26 -4.29 1.18", "about_this_form": ["Its H is bonded as at charge +1, and metals nearby trap the two further electrons. Except in Ga-rich films with no In, such forms nearly always lie over their site's form at +1 in HSE06, even with the Fermi level at the conduction edge.", "The film doesn't go back once this defect is undone, so its changes include a lasting rearrangement."], "nuclei": [{"nucleus": "²H of atom 168", "is": "a hydroxyl's H", "neighbours_(and_how_many_O_each_metal_has)": "nearest O at 0.968 and 2.73 Å; its O has Zn at 1.97 Å (4 O), In at 2.16 Å (3 O), In at 2.55 Å (6 O)", "C_Q_MHz": {"r²SCAN": 0.295, "LAK": 0.296, "HSE06": 0.297}, "η": {"r²SCAN": 0.03, "LAK": 0.03, "HSE06": 0.03}}, {"nucleus": "¹⁷O of atom 125", "is": "a hydroxyl's O", "neighbours_(and_how_many_O_each_metal_has)": "Zn at 1.97 Å (4 O), In at 2.16 Å (3 O), In at 2.55 Å (6 O); H at 0.968 Å", "from_the_defect_Å": 0.97, "in_the_perfect_film": "Zn at 1.87 Å (4 O), In at 2.00 Å (4 O), In at 2.16 Å (6 O)", "moved_from_there_Å": 0.22, "in_the_perfect_film_in_r²SCAN": {"C_Q_MHz": 4.52, "η": 0.62}, "C_Q_MHz": {"r²SCAN": -6.77, "LAK": -7.09, "HSE06": -6.73}, "η": {"r²SCAN": 0.43, "LAK": 0.38, "HSE06": 0.44}}, {"nucleus": "¹¹⁵In of atom 8", "is": "a metal with a share of the trapped electrons", "neighbours": "O at 2.08, 2.16 and 2.22 Å; nearest metal In at 2.86 Å", "from_the_defect_Å": 2.65, "in_the_perfect_film": "O at 2.00, 2.05, 2.06 and 2.14 Å; nearest metal Zn at 3.19 Å", "moved_from_there_Å": 0.46, "s_electrons_gained_in_r²SCAN": 0.14, "in_the_perfect_film_in_r²SCAN": {"C_Q_MHz": 286, "η": 0.62}, "C_Q_MHz": {"r²SCAN": -371, "LAK": -379, "HSE06": -394}, "η": {"r²SCAN": 0.56, "LAK": 0.54, "HSE06": 0.55}}, {"nucleus": "¹¹⁵In of atom 6", "is": "a metal with a share of the trapped electrons", "neighbours": "O at 2.06, 2.11 and 2.13 Å; nearest metal In at 2.86 Å", "from_the_defect_Å": 5.0, "in_the_perfect_film": "O at 2.02, 2.05, 2.09 and 2.09 Å; nearest metal Zn at 2.84 Å", "moved_from_there_Å": 0.61, "s_electrons_gained_in_r²SCAN": 0.06, "in_the_perfect_film_in_r²SCAN": {"C_Q_MHz": 278, "η": 0.84}, "C_Q_MHz": {"r²SCAN": 302, "LAK": 299, "HSE06": 313}, "η": {"r²SCAN": 0.54, "LAK": 0.59, "HSE06": 0.56}}], "other_atoms_within_4_Å": {"columns": "the atom (and its neighbours), its distance from the defect in Å, C_Q in MHz in the perfect film in r²SCAN, the same here in r²SCAN, LAK and HSE06, and η here in r²SCAN", "rows": ["Zn 61 (4 O) 2.44 -29.9 -24.8 -25.2 -25.6 0.40", "O 107 (InGa2) 2.73 3.16 3.75 3.51 3.90 0.50", "O 79 (In3Ga) 2.76 -2.82 -3.12 -2.93 -3.23 0.62", "O 112 (InGaZn) 2.77 5.72 5.10 4.66 5.34 0.20", "In 21 (6 O) 2.99 -163 -307 -305 -327 0.87", "O 82 (InGaZn2) 3.01 -2.22 -2.52 -2.31 -2.64 0.97", "O 132 (In2Zn) 3.12 4.33 4.37 4.04 4.60 0.55", "O 166 (In2Ga) 3.14 5.04 4.62 4.26 4.87 0.83", "O 165 (InGaZn) 3.18 4.85 5.24 4.83 5.40 0.33", "O 75 (InGaZn) 3.20 5.14 5.06 4.53 5.31 0.22", "Ga 45 (4 O) 3.23 -23.7 -21.5 -21.5 -22.6 0.76", "Ga 34 (4 O) 3.24 12.8 15.0 14.9 15.4 0.57", "Ga 35 (4 O) 3.34 -17.1 14.9 14.9 15.5 0.93", "In 0 (5 O) 3.37 236 238 236 250 0.62", "O 163 (In2GaZn) 3.42 -4.05 -3.41 -3.26 -3.53 0.65", "O 88 (InGaZn) 3.55 5.61 5.72 5.31 5.89 0.29", "Ga 29 (4 O) 3.59 19.3 19.6 19.6 20.6 0.22", "Zn 54 (4 O) 3.66 14.8 12.1 12.4 12.5 0.31", "O 130 (Ga3) 3.75 6.33 6.45 6.15 6.61 0.18", "Zn 70 (4 O) 3.87 25.8 25.1 25.6 25.4 0.92", "Zn 56 (4 O) 3.88 -10.0 -10.8 -11.0 -11.4 0.54", "O 126 (In3) 3.97 4.98 5.52 5.05 5.84 0.16"]}, "run_times": ["r²SCAN ground state, with core levels and field gradients, in VASP, 2 runs (168 to 169 atoms): 525 to 822 s each on 16 vCPUs (AMD EPYC, Intel Xeon).", "LAK ground state, with core levels and field gradients, in VASP (169 atoms): 821 s on 16 vCPUs (AMD EPYC).", "HSE06 ground state, with core levels and field gradients, in VASP (169 atoms): 3,904 s on 16 vCPUs (AMD EPYC)."]}